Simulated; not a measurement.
{"material": "amorphous Nb₀.₉Zr₀.₁O₂.₄₅ on monolayer WS₂", "family": "amorphous insulators on monolayer channels", "design": {"channel": "WS2", "host": "Nb", "guest": "Zr", "share": 0.1, "nitrogen": 0}, "what": "one periodic stack of amorphous Nb₀.₉Zr₀.₁O₂.₄₅ and monolayer WS₂, with two interfaces", "formula": "Nb28W12Zr3H8O80S24", "method": "A stack is periodic, with one perfect trigonal prismatic sheet of 12 formula units between the two faces of a film of the insulator. The film was melted and quenched alone by the learned potential PET-MAD, with every mass set to 25 u, and four hydrogens on each face, which extra anions balance (two H₂O in an oxide). Restraints kept it within 21 Å, the anions apart, and each hydrogen on an anion near its face. That potential, with D3's dispersion, laid the sheet on the film and set the stack's height. Then r²SCAN+rVV10 relaxed its atoms for up to about eight steps at Γ, and r²SCAN at one other k-point lined up the sheet and the film's middle by the potentials at their atoms. The insulator's edges are medians over 6 cells of the glass alone, which PET-MAD quenched and r²SCAN relaxed. They are from PBE0 with 1/ε∞ of exact exchange, in one snapshot of PET-MAD's zero-point and 300 K vibrations. The sheet is cut from the 2H crystal, as r²SCAN+rVV10 relaxes that. Its edges are the free sheet's in HSE06, each moved as spin–orbit coupling moves r²SCAN's. The code is our DFT code, but for the crystal, the spin–orbit shifts and the glass's ε∞, which are VASP's.", "check_against_measurements": {"summary": "This method failed its check, against 20 barriers for holes by photoemission on MoS₂ and WS₂ of one or more layers. A change of insulator was 1.31 eV off (root mean square), where 0.5 was allowed and predicting no change gives 1.28. The values were 1.0 eV off, and the worst, one each of TiO₂ and ZnO, 2.5 eV. Three changes of channel on silica were 0.95 eV off, against 0.57. Six conduction edges by internal photoemission were from 0.4 eV too low to 1.4 eV too high. These figures are from before hydrogen was tethered to the anions in the melt. The channel's gap, which the barrier for electrons subtracts, is unchecked, as are the density, the permittivity and the bonds.", "properties": {}}, "caveats": ["The barriers rest on the dipoles of the film's faces, which the potential and the assumed amount of hydrogen set, and the standard errors leave that out. The potential feels no long-range field, and nothing keeps a film unpolarised. So a stack's barriers are for the film's middle, between faces whose own can differ by 2 eV. An insulator that is grown on a sheet may meet it quite differently, and its screening of the sheet's gap isn't included.", "A stack has a gap if r²SCAN gives it over 0.3 eV at its one k-point. The others are averaged in, and the mean is unsound if they are the majority.", "By our own rule, a cell is partly crystallised if its cations' strongest Bragg peak is over half a perfect crystal's. Glassy ones have 0.15 to 0.4 of it, and some lie between.", "The hybrid's gaps of these glasses can miss those of real films by about 2 eV either way. Silica's is 9.9 eV against a measured 8.9 (Afanas'ev and Stesmans, 2000).", "The quick quench leaves defects in some films, such as molecules of water, or silicon with under four anions."], "this_stack": {"electron_barrier_ev": 0.501, "hole_barrier_ev": 2.788, "r2scan_gap_at_one_k_point_ev": 1.818}, "mean_of_all_stacks": {"electron_barrier_ev": 0.109, "hole_barrier_ev": 3.181, "percent_with_a_gap": 100.0}, "partly_crystallised": false, "strongest_bragg_peak_of_the_cations": 0.299, "closest_pair_across_without_hydrogen": {"atoms": "S–O", "angstrom": 2.8}, "hydrogens_on_no_anion": 0, "oxygens_with_two_or_more_hydrogens": 2, "quench_ps": 14.4, "structure_from_learned_potential": {"lattice_angstrom": [[10.97, 0.0, 0.0], [-5.485, 9.5, 0.0], [0.0, 0.0, 25.761]], "sites_fractional": [["W", 0.1559, 0.6529, 0.0542], ["S", 0.8227, 0.3199, 0.9926], ["S", 0.8197, 0.317, 0.1127], ["W", 0.3226, 0.9865, 0.0537], ["S", 0.9903, 0.6536, 0.9934], ["S", 0.9885, 0.6534, 0.114], ["W", 0.1557, 0.1528, 0.0537], ["S", 0.8236, 0.8201, 0.9937], ["S", 0.8227, 0.8197, 0.1146], ["W", 0.3222, 0.4857, 0.0538], ["S", 0.9888, 0.1525, 0.993], ["S", 0.989, 0.1536, 0.1143], ["W", 0.489, 0.8197, 0.0541], ["S", 0.1556, 0.4868, 0.9932], ["S", 0.1553, 0.4855, 0.1141], ["W", 0.4886, 0.3195, 0.0533], ["S", 0.1559, 0.9859, 0.9931], ["S", 0.1563, 0.9867, 0.1145], ["W", 0.656, 0.6534, 0.0541], ["S", 0.322, 0.3195, 0.9929], ["S", 0.3227, 0.3196, 0.1142], ["W", 0.8222, 0.9859, 0.0538], ["S", 0.4883, 0.6531, 0.9938], ["S", 0.4891, 0.6528, 0.1147], ["W", 0.6544, 0.1515, 0.0526], ["S", 0.322, 0.819, 0.9937], ["S", 0.3223, 0.8203, 0.1149], ["W", 0.8226, 0.4865, 0.0535], ["S", 0.4879, 0.1522, 0.9925], ["S", 0.4899, 0.1537, 0.1138], ["W", 0.9895, 0.8202, 0.0538], ["S", 0.6566, 0.4872, 0.9931], ["S", 0.6562, 0.4861, 0.1141], ["W", 0.9889, 0.3191, 0.0535], ["S", 0.6553, 0.9846, 0.9928], ["S", 0.6561, 0.9875, 0.1142], ["O", 0.4569, 0.2239, 0.7812], ["O", 0.395, 0.2849, 0.5369], ["Nb", 0.2572, 0.7938, 0.8167], ["Nb", 0.0672, 0.3249, 0.6096], ["Nb", 0.1942, 0.4813, 0.3321], ["O", 0.251, 0.0388, 0.6436], ["O", 0.6101, 0.8562, 0.7065], ["O", 0.2265, 0.6859, 0.5026], ["O", 0.3781, 0.9581, 0.5504], ["Nb", 0.4994, 0.4293, 0.4903], ["O", 0.537, 0.8598, 0.5023], ["Nb", 0.382, 0.8873, 0.4857], ["O", 0.6387, 0.3551, 0.4856], ["O", 0.0274, 0.8279, 0.6968], ["O", 0.5381, 0.0499, 0.4509], ["O", 0.8611, 0.054, 0.7187], ["O", 0.0735, 0.0283, 0.5658], ["O", 0.7459, 0.4338, 0.7177], ["O", 0.551, 0.5557, 0.7267], ["O", 0.5944, 0.0844, 0.2298], ["O", 0.8101, 0.6805, 0.3639], ["Nb", 0.3944, 0.2866, 0.614], ["O", 0.0091, 0.5906, 0.6419], ["Nb", 0.4404, 0.9995, 0.6252], ["O", 0.2628, 0.3771, 0.3007], ["O", 0.101, 0.6285, 0.732], ["Zr", 0.874, 0.3118, 0.3772], ["Nb", 0.5814, 0.179, 0.2912], ["O", 0.7008, 0.1687, 0.3395], ["O", 0.629, 0.5868, 0.5249], ["Nb", 0.9156, 0.6223, 0.4189], ["O", 0.892, 0.6516, 0.7753], ["Nb", 0.5109, 0.7073, 0.7476], ["O", 0.8194, 0.6282, 0.2521], ["O", 0.4834, 0.2715, 0.3232], ["O", 0.9866, 0.9646, 0.376], ["O", 0.521, 0.4754, 0.6151], ["O", 0.5483, 0.5487, 0.3059], ["O", 0.6583, 0.6815, 0.8932], ["O", 0.89, 0.7014, 0.8823], ["O", 0.6375, 0.7354, 0.8023], ["O", 0.3637, 0.0831, 0.2521], ["Nb", 0.7846, 0.6895, 0.8221], ["O", 0.1158, 0.0292, 0.4676], ["O", 0.3529, 0.4792, 0.4863], ["O", 0.2812, 0.9397, 0.4281], ["O", 0.0008, 0.4404, 0.308], ["Nb", 0.335, 0.0967, 0.7328], ["O", 0.4219, 0.2857, 0.6919], ["O", 0.3456, 0.5223, 0.3816], ["O", 0.2148, 0.2836, 0.6126], ["Nb", 0.9264, 0.6184, 0.7029], ["O", 0.9602, 0.4634, 0.1985], ["O", 0.8916, 0.1477, 0.6167], ["Nb", 0.4207, 0.3892, 0.3505], ["O", 0.4542, 0.048, 0.6997], ["Nb", 0.6918, 0.0396, 0.4781], ["O", 0.1961, 0.5481, 0.5996], ["O", 0.502, 0.1927, 0.609], ["O", 0.8279, 0.2435, 0.4505], ["Nb", 0.2976, 0.8373, 0.3586], ["O", 0.3308, 0.8813, 0.8734], ["Zr", 0.2603, 0.5629, 0.4489], ["O", 0.3086, 0.8028, 0.6496], ["O", 0.2051, 0.9454, 0.3368], ["O", 0.4517, 0.9687, 0.3266], ["O", 0.2651, 0.2175, 0.3855], ["O", 0.6091, 0.0049, 0.6254], ["O", 0.2744, 0.6733, 0.3164], ["O", 0.0866, 0.7067, 0.2588], ["O", 0.876, 0.7765, 0.5647], ["Zr", 0.0541, 0.5897, 0.5591], ["O", 0.9099, 0.8859, 0.7923], ["Nb", 0.764, 0.9825, 0.6528], ["O", 0.3907, 0.7453, 0.7908], ["O", 0.9474, 0.5315, 0.4779], ["Nb", 0.9234, 0.5168, 0.2559], ["Nb", 0.8501, 0.0016, 0.3528], ["O", 0.7345, 0.9774, 0.407], ["Nb", 0.0714, 0.907, 0.6163], ["Nb", 0.9762, 0.9712, 0.7291], ["O", 0.0659, 0.3897, 0.6738], ["O", 0.7918, 0.6371, 0.6551], ["Nb", 0.787, 0.3465, 0.5138], ["Nb", 0.5782, 0.4077, 0.7451], ["O", 0.8088, 0.4493, 0.3839], ["O", 0.0939, 0.4365, 0.401], ["O", 0.0851, 0.6379, 0.8441], ["O", 0.7092, 0.1546, 0.5361], ["O", 0.7236, 0.352, 0.2671], ["O", 0.1586, 0.1127, 0.7356], ["Nb", 0.9518, 0.9142, 0.5077], ["O", 0.361, 0.7615, 0.4161], ["Nb", 0.7364, 0.6818, 0.3021], ["O", 0.9172, 0.9342, 0.652], ["O", 0.2434, 0.9317, 0.7756], ["O", 0.9548, 0.1884, 0.3403], ["Nb", 0.1782, 0.03, 0.3983], ["O", 0.3401, 0.5903, 0.7054], ["O", 0.9953, 0.3726, 0.5472], ["O", 0.6666, 0.7972, 0.6138], ["O", 0.081, 0.6987, 0.3865], ["O", 0.8324, 0.982, 0.5021], ["O", 0.5168, 0.4368, 0.4139], ["O", 0.7645, 0.8695, 0.2963], ["Nb", 0.203, 0.6129, 0.6725], ["O", 0.6432, 0.4922, 0.8116], ["Nb", 0.6985, 0.6532, 0.5981], ["O", 0.1109, 0.7955, 0.5746], ["O", 0.9004, 0.7601, 0.461], ["O", 0.83, 0.4759, 0.5664], ["H", 0.2902, 0.0338, 0.2786], ["H", 0.1733, 0.7145, 0.2469], ["H", 0.356, 0.0131, 0.2276], ["H", 0.6714, 0.1363, 0.2062], ["H", 0.5651, 0.6653, 0.8864], ["H", 0.656, 0.6296, 0.924], ["H", 0.0209, 0.5791, 0.8172], ["H", 0.9686, 0.6845, 0.8751]]}, "structure_after_r2scan": {"lattice_angstrom": [[10.97, 0.0, 0.0], [-5.485, 9.5, 0.0], [0.0, 0.0, 25.761]], "sites_fractional": [["W", 0.1371, 0.6386, 0.0568], ["S", 0.8041, 0.3056, 0.9952], ["S", 0.8017, 0.3031, 0.1165], ["W", 0.3035, 0.9718, 0.0561], ["S", 0.9713, 0.6391, 0.9955], ["S", 0.9704, 0.6405, 0.1169], ["W", 0.1373, 0.139, 0.0562], ["S", 0.8051, 0.807, 0.9959], ["S", 0.8043, 0.8061, 0.1176], ["W", 0.304, 0.4719, 0.0561], ["S", 0.9703, 0.1388, 0.9954], ["S", 0.971, 0.1394, 0.1173], ["W", 0.47, 0.8054, 0.0566], ["S", 0.1371, 0.4725, 0.9953], ["S", 0.1384, 0.4715, 0.1169], ["W", 0.4703, 0.3054, 0.0559], ["S", 0.1372, 0.9722, 0.9951], ["S", 0.1374, 0.9727, 0.1172], ["W", 0.6379, 0.6397, 0.0566], ["S", 0.3037, 0.3054, 0.995], ["S", 0.3042, 0.3054, 0.1171], ["W", 0.804, 0.9725, 0.0565], ["S", 0.4705, 0.6392, 0.9957], ["S", 0.4704, 0.6385, 0.1174], ["W", 0.6363, 0.1381, 0.0556], ["S", 0.3031, 0.8044, 0.9958], ["S", 0.3037, 0.8057, 0.1178], ["W", 0.8045, 0.4723, 0.0564], ["S", 0.4695, 0.1381, 0.9948], ["S", 0.4702, 0.139, 0.1167], ["W", 0.9709, 0.8062, 0.0562], ["S", 0.6383, 0.473, 0.9956], ["S", 0.6372, 0.4719, 0.1172], ["W", 0.9705, 0.3055, 0.0563], ["S", 0.6366, 0.971, 0.9952], ["S", 0.637, 0.9724, 0.117], ["O", 0.4675, 0.242, 0.7823], ["O", 0.3972, 0.2855, 0.5376], ["Nb", 0.2749, 0.8175, 0.8212], ["Nb", 0.0724, 0.3413, 0.6009], ["Nb", 0.1916, 0.4649, 0.3338], ["O", 0.2483, 0.0312, 0.636], ["O", 0.6346, 0.8578, 0.7051], ["O", 0.2366, 0.6904, 0.502], ["O", 0.3981, 0.9611, 0.5503], ["Nb", 0.5068, 0.4315, 0.4908], ["O", 0.5506, 0.8563, 0.5009], ["Nb", 0.3971, 0.887, 0.4849], ["O", 0.6491, 0.357, 0.4926], ["O", 0.0337, 0.8469, 0.6996], ["O", 0.5534, 0.0464, 0.4501], ["O", 0.8738, 0.083, 0.7124], ["O", 0.0589, 0.0211, 0.5705], ["O", 0.7514, 0.4455, 0.7141], ["O", 0.5442, 0.5593, 0.7282], ["O", 0.5987, 0.0855, 0.2291], ["O", 0.824, 0.6803, 0.3591], ["Nb", 0.3925, 0.2941, 0.6133], ["O", 0.0332, 0.679, 0.6321], ["Nb", 0.4445, 0.0127, 0.6245], ["O", 0.2712, 0.3682, 0.3025], ["O", 0.0865, 0.6231, 0.7251], ["Zr", 0.8738, 0.3068, 0.3767], ["Nb", 0.5878, 0.1765, 0.2914], ["O", 0.7061, 0.1577, 0.3385], ["O", 0.63, 0.5895, 0.5259], ["Nb", 0.9173, 0.6213, 0.4178], ["O", 0.8922, 0.6678, 0.7708], ["Nb", 0.5156, 0.7196, 0.7464], ["O", 0.8215, 0.6252, 0.2493], ["O", 0.4933, 0.2705, 0.3261], ["O", 0.0009, 0.9668, 0.3756], ["O", 0.5135, 0.4839, 0.615], ["O", 0.5553, 0.5514, 0.3093], ["O", 0.6462, 0.6602, 0.8924], ["O", 0.8971, 0.7232, 0.8783], ["O", 0.6289, 0.7387, 0.8047], ["O", 0.3705, 0.0828, 0.2542], ["Nb", 0.7817, 0.701, 0.8205], ["O", 0.1282, 0.0218, 0.4692], ["O", 0.3589, 0.4779, 0.4872], ["O", 0.2971, 0.9374, 0.4279], ["O", 0.0021, 0.4364, 0.3097], ["Nb", 0.338, 0.1097, 0.7367], ["O", 0.4227, 0.2903, 0.6913], ["O", 0.3377, 0.5034, 0.3849], ["O", 0.2146, 0.2941, 0.6115], ["Nb", 0.9252, 0.6346, 0.7015], ["O", 0.9647, 0.4639, 0.2005], ["O", 0.9037, 0.1607, 0.6088], ["Nb", 0.4281, 0.3874, 0.3517], ["O", 0.4451, 0.053, 0.7012], ["Nb", 0.7083, 0.034, 0.4777], ["O", 0.1973, 0.5714, 0.5959], ["O", 0.5068, 0.2047, 0.6104], ["O", 0.8354, 0.2426, 0.4508], ["Nb", 0.3033, 0.826, 0.3586], ["O", 0.3531, 0.8914, 0.879], ["Zr", 0.2536, 0.5511, 0.4517], ["O", 0.3147, 0.8166, 0.6481], ["O", 0.2151, 0.9411, 0.338], ["O", 0.4562, 0.956, 0.3265], ["O", 0.2799, 0.214, 0.3893], ["O", 0.6187, 0.0275, 0.6316], ["O", 0.2755, 0.6567, 0.3192], ["O", 0.0967, 0.7048, 0.2638], ["O", 0.8684, 0.7596, 0.5664], ["Zr", 0.0624, 0.6173, 0.5546], ["O", 0.8985, 0.8951, 0.787], ["Nb", 0.7775, 0.0036, 0.6484], ["O", 0.3961, 0.7705, 0.7847], ["O", 0.9485, 0.5382, 0.4799], ["Nb", 0.9284, 0.5174, 0.2576], ["Nb", 0.8684, 0.0079, 0.3515], ["O", 0.754, 0.9827, 0.4064], ["Nb", 0.0681, 0.8905, 0.616], ["Nb", 0.9785, 0.9879, 0.7263], ["O", 0.0547, 0.4119, 0.6636], ["O", 0.7791, 0.6497, 0.658], ["Nb", 0.7996, 0.3426, 0.5143], ["Nb", 0.5827, 0.4171, 0.7426], ["O", 0.8089, 0.4442, 0.386], ["O", 0.0897, 0.4307, 0.4024], ["O", 0.0951, 0.6586, 0.8406], ["O", 0.7239, 0.1499, 0.5356], ["O", 0.7295, 0.3504, 0.2704], ["O", 0.1636, 0.1253, 0.7342], ["Nb", 0.967, 0.9056, 0.5093], ["O", 0.366, 0.7512, 0.4169], ["Nb", 0.7433, 0.6836, 0.2993], ["O", 0.9177, 0.9364, 0.6513], ["O", 0.2513, 0.9542, 0.7841], ["O", 0.9749, 0.1971, 0.3411], ["Nb", 0.1908, 0.0251, 0.3995], ["O", 0.3446, 0.6066, 0.7009], ["O", 0.035, 0.3897, 0.5342], ["O", 0.6692, 0.8197, 0.6074], ["O", 0.0871, 0.6988, 0.3886], ["O", 0.8463, 0.9749, 0.5012], ["O", 0.5298, 0.442, 0.4158], ["O", 0.7802, 0.8744, 0.2956], ["Nb", 0.207, 0.6259, 0.6689], ["O", 0.6549, 0.5034, 0.8086], ["Nb", 0.6902, 0.6662, 0.5991], ["O", 0.1074, 0.8248, 0.5486], ["O", 0.8953, 0.7543, 0.4594], ["O", 0.8582, 0.4546, 0.5732], ["H", 0.2975, 0.0284, 0.2806], ["H", 0.1741, 0.715, 0.2428], ["H", 0.3629, 0.018, 0.2272], ["H", 0.6759, 0.1345, 0.2051], ["H", 0.5493, 0.634, 0.8863], ["H", 0.6487, 0.5991, 0.919], ["H", 0.0427, 0.6072, 0.8099], ["H", 0.9739, 0.7034, 0.8701]]}, "definitions": "The barrier for holes is the channel's valence edge less the insulator's, and that for electrons is the insulator's conduction edge less the channel's. By our own rule, the glass's valence edge passes over one filled level for every 20 anions, which in oxides usually puts it 0.2 to 0.7 eV under the highest, and with nitrogen can put it further. Its conduction edge passes over up to as many empty levels that are spread over fewer than ten atoms.", "run_times": ["r²SCAN and HSE06 on the channel in our DFT code, 2 runs (3 to 12 atoms): 22 to 28 s each on 16 vCPUs (AMD EPYC, Intel Xeon).", "melt, quench and vibrations of the glass with PET-MAD, 6 runs (100 atoms): 1,898 to 2,114 s each on 4 vCPUs (AMD EPYC).", "r²SCAN relaxation of the glass in our DFT code, 6 runs (100 atoms): 199 to 458 s each on 16 vCPUs (AMD EPYC).", "levels of the glass in our DFT code, once with HSE06 and twice with dielectric-dependent PBE0, 6 runs (100 atoms): 321 to 491 s each on 16 vCPUs (AMD EPYC, Intel Xeon).", "melt and quench of the film with PET-MAD, 16 runs (119 atoms): 1,903 to 3,352 s each on 4 vCPUs (AMD EPYC).", "relaxation of the sheet on the film with PET-MAD and D3, 16 runs (155 atoms): 372 to 665 s each on 4 vCPUs (AMD EPYC, Intel Xeon).", "r²SCAN+rVV10 relaxation of the stack in our DFT code, 16 runs (155 atoms): 57 to 175 s each on 16 vCPUs (AMD EPYC, Intel Xeon)."]}